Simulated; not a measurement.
{"formula": "Nb2FePdSn2", "space_group": "I-42d", "property": "band gap", "method": {"name": "HSE06, without phonons or spin–orbit coupling, but for the values that name the coupling", "program": "dft", "known_error": "In our tests on eight compounds of Cr, Fe, Co or Ni without moments, HSE06's gap was always wider than the measured one, by 0.5 to 2.3 eV, about as much as it lay above plain r²SCAN's."}, "notes": ["HSE06's band edges were sought on its k-mesh, at points where the ground state's bands lie at or near their edges, and where its own levels pointed to a narrower gap. So a place that symmetry doesn't fix is usually taken from those bands, and is only rough.", "The change that spin–orbit coupling makes to the gap is from HSE06 made self-consistent with it.", "Coordinates of k are in the reciprocal axes of the conventional cell.", "The remaining notes are on the crystal's structure and ground state.", "r²SCAN puts the magnetic metals Cr, Fe and Co too low in energy beside many of their compounds, so one that has been made can seem unstable, most of all where that element is among its competing phases."], "values": {"band_gap_eV": 0.83, "gap_type": "indirect", "valence_top_at": "near k = (0.47, 0.47, 0.59)", "conduction_bottom_at": "near k = (0, 0, 0.81)", "least_direct_gap_eV": 1.19, "least_direct_gap_at": "Γ", "band_gap_with_spin_orbit_eV": 0.81, "least_direct_gap_with_spin_orbit_eV": 1.18}, "structure": {"cell": {"a": 6.101, "c": 12.091}, "sites": [["Nb", "8d", 0.2289, 0.25, 0.125], ["Fe", "4a", 0, 0, 0], ["Pd", "4b", 0, 0, 0.5], ["Sn", "8d", 0.7554, 0.25, 0.125]], "relaxed_in": "r²SCAN", "starting_structure": "a calculated one from the Open Quantum Materials Database"}, "ground_state": {"method": "r²SCAN", "program": "dft", "energy_above_hull_meV_per_atom": 48, "band_gap_eV": 0.66, "band_gap_with_spin_orbit_eV": 0.65, "magnetic_order": "none"}, "run_times": {"this_property": ["HSE06 single point with band energies, 2 runs (12 atoms): 26 s (16 k-points, bands at 2 k-points) and 77 s (75 k-points, bands at 7 k-points) on 16 vCPUs (AMD EPYC).", "HSE06+SOC single point with band energies (12 atoms, 16 k-points, bands at 2 k-points): 5.0 min on 16 vCPUs (AMD EPYC).", "Together these used 1.8 vCPU-hours."]}}